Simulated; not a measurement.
{"formula": "Er10Mn13C18", "space_group": "I-43m", "property": "magnetic ground state among collinear orders", "method": {"name": "r²SCAN", "program": "our DFT code", "known_error": "On metals of V to Ni other than oxides and halides in our tests, it told rightly whether a magnet has a net moment or is an antiferromagnet in 82 of 96, made strong magnets' net moments 14% too large on average, and gave moments to 13 of 22 that have no magnetic order. Its competing phases and elements may have used any of our builds. Put on one zero, their energies agreed within 0.13 meV per atom in nine of ten, but about one magnetic run in fifty ended in another state."}, "notes": ["The moments are spins alone, and a site's is that within a sphere whose radius is about 0.4 of its atom's shortest bond.", "A label such as Mn1 counts that element's sites, in the structure's order.", "The polarisation is averaged over about 0.1 eV.", "Moments that are too large can reverse the polarisation's sign, as they do in iron.", "Er is calculated as trivalent, with its 4f electrons held in the core, so their moment and levels are left out. Its PAW file is pslibrary's, regenerated with an added f projector that was set by agreement with VASP.", "In our tests r²SCAN made most magnetic metals' net moments too large, a few by over half. A weak moment can be several times too large, and even a large one may not be real."], "caution": "Some of these results are doubtful; see the notes after them.", "values": {"magnetic_order_without_4f_moments": "ferrimagnetic", "kind_of_order_is_decided_in_this_method": false, "net_moment_without_4f_moments_μB_per_formula_unit": 4.87, "magnetisation_without_4f_moments_T": 0.11, "site_moments_without_4f_moments_μB": {"Mn1": 4.13, "Mn2": {"from": -1.62, "to": 1.74}, "C2": [0.1, -0.1, 0.0]}, "spin_polarisation_at_fermi_level_percent_without_4f_moments": 45, "list_of_orders": [{"order": "the ground state's order (spins opposed in all of the Mn2–Mn2 pairs at 2.24 Å, 1/3 at 2.63 Å, half of the Mn1–Mn2 pairs at 2.88 Å and 2/3 of the Mn2–Mn2 pairs at 4.95 Å)", "energy_meV_per_magnetic_atom": -139}, {"order": "spins opposed in 2/3 of the Mn2–Mn2 pairs at 2.24 Å, 2/3 at 2.63 Å, half of the Mn1–Mn2 pairs at 2.88 Å and 2/3 of the Mn2–Mn2 pairs at 4.95 Å", "energy_meV_per_magnetic_atom": -107}, {"order": "parallel spins on Mn1 with Mn2 opposed (1.0 to 4.2 μB on Mn)", "energy_meV_per_magnetic_atom": -51}, {"order": "parallel spins", "energy_meV_per_magnetic_atom": 0}]}, "structure": {"cell": {"a": 10.07}, "sites": [["Er", "8c", 0.2053, 0.2053, 0.2053], ["Er", "12d", 0.25, 0.5, 0], ["Mn", "2a", 0, 0, 0], ["Mn", "24g", 0.0786, 0.0786, 0.7368], ["C", "12e", 0.4312, 0, 0], ["C", "24g", 0.2412, 0.2412, 0.4616]], "relaxed_in": "r²SCAN", "starting_structure": "a calculated one from the Materials Project"}, "ground_state": {"method": "r²SCAN", "program": "our DFT code", "energy_above_hull_meV_per_atom": 0}, "notes_on_the_results": {"notes": ["By their coarse meshes of k-points, the list's energies can be several meV off.", "The magnetic order is undecided, since the lowest states are too close to rank with confidence. One of them has opposed spins and no net moment, and the values are for another. Spins are opposed in all of the Mn2–Mn2 pairs at 2.24 Å and in 1/3 at 2.63 Å.", "This is the lowest state found from 52 collinear starts. The list's distances and energies, per Mn, are from rougher runs with fewer k-points, on one structure close to the final one. With the two compared states relaxed and with the full k-points, this state lies 89 meV per Mn below the state whose large Mn spins are parallel. The list leaves out further states, from −26 up.", "By our own fit to the orders' energies, the couplings compete. So a non-collinear order, which this search leaves out, is likely to be lower.", "In its magnetic order, a distortion shifts atoms by up to 0.07 Å, which is averaged out in the structure that is given."]}}